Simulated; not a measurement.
{"formula": "BaSnS3", "space_group": "Pnma", "property": "point defect", "of": {"defect": "V on Sn's site"}, "method": {"name": "r²SCAN+rVV10 supercell at one k-point, searched from several starting structures in PBEsol, corrected for its size, and set against HSE06's band edges", "program": "VASP 6.6.1, with our DFT code for the band edges and the permittivity, and pydefect 0.10.1 for the correction", "known_error": "Twenty-nine levels of Ti to Cu, nearly all in tetrahedral semiconductors, were 0.2 eV from measured ones on average, but both in gaps of over 3.5 eV were 0.8 too high; formation energies were 0.5 eV off for Schottky and Frenkel pairs, nearly all in halides, and a like calculation of neutral oxygen vacancies was 0.8 eV off."}, "notes": ["Charges from +1 to −3 were calculated, in a supercell of 80 atoms whose images lie 11.6 Å apart. There, at one mean-value k-point, away from Γ, VASP relaxed 27 defect structures with PBEsol, and then, with r²SCAN+rVV10, the best at each charge that the defect held. A relaxation stops, often at its first step in the second functional, once it is predicted to gain under 4 meV more in the first or 8 meV in the second, and that gain is counted. One that runs out of steps may have up to 50 meV left. The size correction (after Kumagai and Oba) uses a static permittivity of 12 to 20 by axis.", "Where V has a partly filled d or f shell, its levels are less sure, since r²SCAN misplaces such a shell.", "Only the nearest neighbours are listed, so longer bonds may be left out.", "The remaining notes are on the crystal's structure and ground state.", "The gap in r²SCAN+rVV10 is typically 20 to 30% too narrow, by our tests."], "structure": {"cell": {"a": 8.533, "b": 3.933, "c": 14.56}, "sites": [["Ba", "4c", 0.0775, 0.25, 0.174], ["Sn", "4c", 0.3322, 0.25, 0.9427], ["S", "4c", 0.21, 0.25, 0.7903], ["S", "4c", 0.3387, 0.25, 0.5025], ["S", "4c", 0.4719, 0.25, 0.1011]], "relaxed_in": "r²SCAN+rVV10", "starting_structure": "a calculated one from the Materials Project"}, "values": {"host_band_gap_eV": 1.69, "stable_charges": [1, 0, -1], "transition_levels": [{"charges": "+1/0", "above_valence_band_eV": 0.54, "below_conduction_band_eV": 1.15}, {"charges": "0/-1", "above_valence_band_eV": 1.16, "below_conduction_band_eV": 0.52}], "formation_energy_with_fermi_level_at_valence_band_top_eV": {"+1": -0.09, "0": 0.44, "-1": 1.61, "-2": 3.49}, "formation_energy_with_fermi_level_in_mid_gap_eV": 0.44, "growth_for_these_energies": {"favours_the_defect": "most", "chemical_potentials_from_elements_at_0_K_eV": {"V": -2.67, "Sn": -1.09}, "in_equilibrium_with": ["solid V₃S₄ from the Materials Project", "solid Ba₃V₂S₇ (structure by analogy)", "solid Ba₃V₂S₈ from OQMD"]}, "unpaired_electrons": {"+1": 0, "0": 1, "-1": 2}, "capture_of_a_carrier": {"charge_before": 1, "captures": "electron", "zero_phonon_line_eV": 1.15, "relaxation_energy_eV": 0.56, "mean_phonon_energy_meV": 28, "huang_rhys_factor": 19.8, "classical_barrier_to_nonradiative_capture_eV": 0.15, "emission_peak_if_radiative_eV": 0.59, "emission_width_at_300_K_eV": 0.42}}, "ground_state": {"method": "r²SCAN+rVV10", "program": "our DFT code", "energy_above_hull_meV_per_atom": 0, "magnetic_order": "none"}, "notes_on_the_results": {"notes": ["Aligned by the mean electrostatic potential, HSE06's valence-band top lies 0.37 eV below r²SCAN+rVV10's, and its conduction-band bottom 0.16 eV above r²SCAN+rVV10's, whose gap is 1.16 eV with the supercell's settings. These values leave out spin–orbit coupling, which hardly changes the ground state's gap. Unless it is said below, a deep level stays put while those edges move, so its depth changes by that edge's shift.", "At a charge of +1, it has 6 S at 2.21 to 2.71 Å, where Sn had 6 S at 2.45 to 2.66 Å, and lies 0.3 Å off the site. At a charge of 0, with one unpaired electron and 75% of the atoms' spin on one V, it has 6 S at 2.21 to 2.59 Å, where Sn had 6 S at 2.45 to 2.66 Å. At a charge of −1, with two unpaired electrons and 85% of the atoms' spin on one V, it has 6 S at 2.35 to 2.58 Å, where Sn had 6 S at 2.45 to 2.66 Å.", "At a charge of +1 the defect can capture an electron from the conduction-band bottom, which frees 1.15 eV. The atoms then move, by 3.9 amu^½ Å in mass-weighted distance, and give 0.56 eV to phonons, so the emission peaks at 0.59 eV. Of that relaxation, 0.13 eV is the correction for the cell's size, mostly for the ions' polarisation beyond it. The motion and its forces are only those within the cell. By the forces that set off that motion, the phonons' mean energy is 28 meV, and so the Huang–Rhys factor is 20. That makes the band 0.30 eV wide at half its height in the cold, and 0.42 eV at 300 K. The two states' parabolas cross 0.15 eV up, which is the classical barrier to capture without light. Any error in HSE06's gap passes into these energies. Stiff modes rule the phonons' mean energy, so the Huang–Rhys factor is a lower bound. This isn't the light of a transition within V's own d or f shells, which wasn't calculated. In our tests in GaN, this method's emission peaks were 0.15 to 0.9 eV too low.", "With the Fermi level less than 0.09 eV above the valence-band top, or less than 0.08 eV below the conduction-band bottom, its energy is below zero, so it would form until it had pushed the Fermi level back."]}, "run_times": {"this_property": ["Our DFT code, r²SCAN single point, 2 runs (20 atoms): 16 s (20 k-points) and 21 s (84 k-points) on 4 vCPUs (AMD EPYC).", "Our DFT code, r²SCAN single point with band energies, 2 runs (20 atoms, 20 k-points): 7 s (bands at 25 k-points) and 12 s (bands at 46 k-points) on 16 vCPUs (AMD EPYC).", "Our DFT code, r²SCAN single point with band energies (20 atoms, 20 k-points, bands at 7 k-points): 9 s on 4 vCPUs (AMD EPYC).", "Our DFT code, HSE06 single point with band energies (20 atoms, 32 k-points, bands at 4 k-points): 2.7 min on 32 vCPUs (AMD EPYC).", "Our DFT code, r²SCAN single point with band energies (20 atoms, 42 k-points, bands at 4 k-points): 19 s on 4 vCPUs (AMD EPYC).", "Our DFT code, r²SCAN DFPT Γ-point phonons, permittivity and Born charges with their ground state (20 atoms, 48 k-points, further k-points of its own for the field's response): 87 s on 16 vCPUs (AMD EPYC).", "pydefect, finite-size charge corrections, 29 runs: 2 to 4 s each on 4 vCPUs, summing to 72 s.", "Its runs, timed or not, include those on the perfect crystal, and any on an element, but not those behind its hull of competing phases."]}}